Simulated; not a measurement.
{"formula": "Cu2Ga2Se3S", "space_group": "C2", "property": "large polarons", "method": {"name": "r²SCAN, by Fröhlich's model and Feynman's solution of it, from the band masses, the Born charges and the vibrations at Γ", "program": "dft", "known_error": "In our tests on six simple semiconductors and halides, the electrons' coupling lay within 20% of the value that follows from measurements in five (listed by Devreese, arXiv:cond-mat/0004497) and was half of it in CuCl (whose measured phonon we took from memory), and holes, edges of d or f bands and compounds of Pb, Bi or Po weren't tested."}, "notes": ["Spin–orbit coupling is left out. Where an edge is made of the levels of Se, other than s levels, it can change that carrier's mass severalfold, and the other values change with the mass.", "Masses are in electron masses, at the polar phonons' energy from each band edge, and α is the Fröhlich coupling. The model leaves out short-range forces, which can trap a carrier whatever its α.", "The remaining notes are on the crystal's structure and ground state.", "r²SCAN puts Cu's and Ag's filled d levels too high, so such a compound's gap is typically 0.6 to 1.1 eV too narrow, and can close."], "caution": "Some of these results are doubtful; see the notes after them.", "structure": {"cell": {"a": 12.236, "b": 5.542, "c": 5.526, "beta": 116.52}, "sites": [["Cu", "4c", 0.1178, 0, 0.8518], ["Ga", "4c", 0.1232, 0.4804, 0.3787], ["Se", "2a", 0, 0.7396, 0], ["Se", "4c", 0.2502, 0.735, 0.7567], ["S", "2b", 0, 0.241, 0.5]], "relaxed_in": "r²SCAN", "starting_structure": "a calculated one from the Open Quantum Materials Database"}, "values": {"electron_frohlich_coupling": 0.159, "electron_polaron_binding_meV": 5.2, "electron_polaron_mass_m_e": 0.11, "hole_frohlich_coupling": 0.343, "hole_polaron_binding_meV": 11, "hole_polaron_mass_m_e": 0.51, "mean_longitudinal_polar_phonon_meV": 32}, "ground_state": {"method": "r²SCAN", "program": "dft", "energy_above_hull_meV_per_atom": 4, "magnetic_order": "none"}, "notes_on_the_results": {"notes": ["ε∞ is 8.93 and ε₀ is 11.3, and 1/ε∞ − 1/ε₀, as a mean over directions, is 0.0238. The longitudinal polar modes that screen most lie between 24 and 43 meV.", "Electrons, at Γ: the conductivity mass is 0.11, and α uses ⟨√m⟩² = 0.10. Summed over the polar modes, α is 0.16, and with a mean phonon of 32 meV the length √(ħ/2mω) is 33.5 Å. The polaron is bound by 5.2 meV, and its mass is 0.11.", "Holes, at Γ: the conductivity mass is 0.47, and α uses ⟨√m⟩² = 0.50. Summed over the polar modes, α is 0.34, and with a mean phonon of 33 meV the length √(ħ/2mω) is 15.2 Å. The polaron is bound by 11.3 meV, and its mass is 0.51. With the band's anisotropy, the coupling adds to the polaron's mass, to first order, as α = 0.47 would in a round band. By direction and band, the masses run from about 0.12 to 1.9 or more, so one mass stands for them only roughly.", "Each band within 0.12 eV of an edge is calculated out to 0.4 Å⁻¹ from it, and interpolated smoothly between the calculated directions. The conductivity mass is from the carriers' mean squared speed in those bands, by Boltzmann's weights. Their kT is set to two fifths of the phonons' energy, so that a parabolic band's current would be carried at that energy.", "For the coupling and the range of masses, a band is taken as a parabola in each direction, which understates α and the polaron's mass where it flattens further out. Where it doesn't reach the phonons' energy, the parabola is fitted where it comes nearest to that, and is rough. In the coupling, a split-off band counts by its Boltzmann factor at 300 K, or is left out if it's over 0.04 eV away and flat in some direction. A polaron's mass is the conductivity mass times the factor that Feynman's whole solution gives for the ellipsoid that best fits its band.", "With so narrow a calculated gap, ε∞ and a light band's mass can be far off, and the polarons' values with them."]}, "run_times": {"this_property": ["r²SCAN DFPT Γ-point phonons, permittivity and Born charges with their ground state (8 atoms, 245 k-points, 1,344-point k-mesh for the field's response in a reduced basis): 24 min on 16 vCPUs (AMD EPYC).", "r²SCAN single point with band energies, 2 runs (8 atoms, 128 k-points): 37 s (bands at 105 k-points) and 2.5 min (bands at 169 k-points) on 4 vCPUs.", "Together these used 6.5 vCPU-hours."]}}